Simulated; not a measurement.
{"formula": "La5GaTe8", "space_group": "I-4", "property": "large polarons", "method": {"name": "r²SCAN+rVV10, by Fröhlich's model and Feynman's solution of it, from the band masses, the Born charges and the vibrations at Γ, with the response to a field in r²SCAN", "program": "dft", "known_error": "In our tests on six simple semiconductors and halides, the electrons' coupling lay within 20% of the value that follows from measurements in five (listed by Devreese, arXiv:cond-mat/0004497) and was half of it in CuCl (whose measured phonon we took from memory), and holes, edges of d or f bands and compounds of Pb, Bi or Po weren't tested."}, "notes": ["Spin–orbit coupling is left out. Where an edge is made of the levels of Te, other than s levels, it can change that carrier's mass severalfold, and the other values change with the mass.", "Masses are in electron masses, at the polar phonons' energy from each band edge, and α is the Fröhlich coupling. The model leaves out short-range forces, which can trap a carrier whatever its α.", "Here k is in the reciprocal vectors of the cell that is given.", "The remaining notes are on the crystal's structure and ground state.", "Without spin–orbit coupling, a narrow gap in r²SCAN+rVV10 of a compound of Sb, Te, Hg or Tl can be too wide as well as too narrow."], "caution": "Some of these results are doubtful; see the notes after them.", "structure": {"cell": {"a": 9.654, "c": 9.678}, "sites": [["La", "2a", 0, 0, 0], ["La", "8g", 0.128, 0.2475, 0.6217], ["Ga", "2c", 0, 0.5, 0.25], ["Te", "8g", 0.0749, 0.1751, 0.2967], ["Te", "8g", 0.0757, 0.3232, 0.9432]], "relaxed_in": "r²SCAN+rVV10", "starting_structure": "a guess, made by putting other elements into another crystal's structure, and relaxing or resizing it with learned potentials"}, "values": {"electron_frohlich_coupling": null, "electron_polaron_binding_meV": null, "electron_polaron_mass_m_e": null, "hole_frohlich_coupling": null, "hole_polaron_binding_meV": null, "hole_polaron_mass_m_e": null, "mean_longitudinal_polar_phonon_meV": null}, "ground_state": {"method": "r²SCAN+rVV10", "program": "dft", "energy_above_hull_meV_per_atom": 31, "magnetic_order": "none"}, "notes_on_the_results": {"notes": ["A polar vibration is so soft that the coupling depends on small errors in the forces. The lowest polar one lies at 25 cm⁻¹, and its kinetic energy is 89% Ga. Adding (2.5 meV)² to the square of each vibration's energy changes the coupling by more than our limit of 8%.", "ε∞ is 11.37 and ε₀ is 32.0, and 1/ε∞ − 1/ε₀, as a mean over directions, is 0.0565. The longitudinal polar modes that screen most lie between 6 and 20 meV. One mean stands for them only roughly. Of all this, only ε∞ counts as a value.", "Electrons, at Γ: the conductivity mass is 0.53, and α uses ⟨√m⟩² = 0.54. Summed over the polar modes, α is 1.34, and with a mean phonon of 14 meV the length √(ħ/2mω) is 22.4 Å. The polaron is bound by 19.3 meV, and its mass is 0.68. None of these numbers for the electrons counts as a value, since they rest on that soft vibration.", "Holes, at the zone-boundary point k = (0.5, 0.5, 0.5): the conductivity mass is 0.62, and α uses ⟨√m⟩² = 0.75. Summed over the polar modes, α is 1.63, and with a mean phonon of 14 meV the length √(ħ/2mω) is 19.1 Å. The polaron is bound by 23.0 meV, and its mass is 0.89. With the band's anisotropy, the coupling is taken to add to the polaron's mass as α = 1.91 would in a round band. By direction and band, the masses run from about 0.44 to 4.2 or more, so one mass stands for them only roughly. At 0.32 Å⁻¹ from this edge the band is still within 0.02 eV of it, where even the heaviest fitted mass would put it 0.10 eV away. So the band is flatter along that way than the model takes it to be, or has another valley there, and these carriers' values are rough. None of these numbers for the holes counts as a value, since they rest on that soft vibration.", "With so narrow a calculated gap, ε∞ and a light band's mass can be far off, and the polarons' values with them."]}, "run_times": {"this_property": ["r²SCAN+rVV10 finite-difference Γ-point phonons with their ground state (14 atoms, 4×4×4 k-mesh): 2.9 min on 16 vCPUs (AMD EPYC).", "r²SCAN DFPT permittivity and Born charges with their ground state (14 atoms, 4×4×4 k-mesh, further k-points of its own for the field's response): 56 s on 16 vCPUs (AMD EPYC).", "r²SCAN+rVV10 single point with band energies, 2 runs (14 atoms, 3×3×3 k-mesh): 16 s (bands at 49 k-points) and 25 s (bands at 98 k-points) on 16 vCPUs (AMD EPYC).", "Together these used 72 vCPU-minutes."]}}